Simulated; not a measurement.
{"formula": "Zr8O2N", "space_group": "P-3m1", "property": "plasma frequency and Fermi velocity", "method": {"name": "r²SCAN", "program": "The DFT code and BoltzTraP2 26.3.1", "known_error": "In our tests on 28 metals, its plasma frequencies missed the measured ones by 13% in the median and were mostly too high, most of all in the magnets Fe and FeSn, at 1.7 and 2.6 times the measured."}, "notes": ["BoltzTraP2 interpolated the bands from 346 irreducible k-points. The sums over the Fermi surface are at 300 K, without spin–orbit coupling. The plasma frequency is Drude's, unscreened. All electrons are taken to have one mean free path λ, which isn't calculated. Correlations that make electrons heavier are left out."], "structure": {"cell": {"a": 6.806, "c": 5.089}, "sites": [["Zr", "2d", "1/3", "2/3", 0.2343], ["Zr", "6i", 0.1569, 0.8431, 0.7502], ["O", "2d", "1/3", "2/3", 0.7757], ["N", "1a", 0, 0, 0]], "relaxed_in": "r²SCAN", "starting_structure": "a calculated one from the Alexandria database"}, "values": {"plasma_frequency_eV": 3.14, "rms_fermi_velocity_1e5_m_per_s": 2.91, "resistivity_times_mean_free_path_1e-16_ohm_m2": 15.6, "lowest_plasma_frequency_eV": 2.05, "highest_plasma_frequency_eV": 3.56, "resistivity_times_mean_free_path_along_best_axis_1e-16_ohm_m2": 12.3, "resistivity_times_mean_free_path_along_worst_axis_1e-16_ohm_m2": 32.9}, "ground_state": {"method": "r²SCAN", "program": "dft", "energy_above_hull_meV_per_atom": 94, "magnetic_order": "none"}, "notes_on_the_results": {"notes": ["The plasma frequency is 3.56 eV in the ab plane and 2.05 along c, with a root mean square of 3.14. On their own k-mesh, these sums have 0.82 states per eV and atom at the Fermi level.", "The resistivity times λ is 12.3 × 10⁻¹⁶ Ω m² in the ab plane and 32.9 along c, with a harmonic mean of 15.6."]}, "run_times": {"this_property": ["r²SCAN single point with band energies (11 atoms, 243 k-points, bands at 53 k-points): 17 s on 4 vCPUs (AMD EPYC).", "r²SCAN single point with band energies, 4 runs (11 atoms, 243 k-points): from 10 s (bands at 119 k-points) to 18 s (bands at 346 k-points) on 16 vCPUs (AMD EPYC), summing to 59 s.", "BoltzTraP2, band interpolation and Boltzmann transport, 3 runs (11 atoms, 6 bands): from 3 s (53 irreducible k-points) to 5 s (346 irreducible k-points) on 4 vCPUs (AMD EPYC), summing to 12 s.", "Together these used 18 vCPU-minutes."]}}